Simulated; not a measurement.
{"formula": "MnCu8", "space_group": "I4/mmm", "property": "altermagnetism and spin splitting", "method": {"name": "r²SCAN", "program": "dft", "known_error": "Its classing of a given order agreed with a second analysis for all 137 antiferromagnets in our tests, so it is as sure as the calculated order and structure."}, "notes": ["The remaining notes are on the crystal's structure and ground state.", "r²SCAN can give a metal moments that are too large, or that the real one lacks, and can choose the wrong order."], "structure": {"cell": {"a": 7.67, "c": 3.621}, "sites": [["Mn", "2a", 0, 0, 0], ["Cu", "8h", 0.3306, 0.3306, 0], ["Cu", "8i", 0.3358, 0, 0]], "relaxed_in": "r²SCAN", "starting_structure": "a calculated one from the Alexandria database"}, "values": {"is_altermagnet": false, "largest_spin_moment_within_a_sphere_μB": 3.91}, "ground_state": {"method": "r²SCAN", "program": "dft", "energy_above_hull_meV_per_atom": 20, "magnetic_order": "antiferromagnetic"}, "notes_on_the_results": {"notes": ["In the calculated order, spins are parallel out to 3.62 Å, and opposed in all of the Mn–Mn pairs at 5.72 Å and in none at 7.24 Å. The real crystal's pattern can be another.", "It isn't an altermagnet, since a translation takes one spin's atoms to the other's, which makes the two spins' bands the same at every k-point. None of the orders that were searched is one."]}}